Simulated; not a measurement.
{"formula": "KBeUS4", "space_group": "P2_1/m", "property": "band gap", "method": {"name": "HSE06, without phonons or spin–orbit coupling", "program": "dft", "known_error": "We have no test on such magnets, and in our tests on four magnetic dioxides of actinides HSE06 missed the measured gap by 0.3 eV on average."}, "notes": ["Whether the gap is direct is judged in the zone of the magnetic cell, which is twice as large as the crystal's primitive cell and folds its bands.", "HSE06 with spin–orbit coupling isn't set up here for magnets.", "Spin–orbit coupling, which is left out, splits a partly filled f shell, and may change this gap markedly.", "The remaining notes are on the crystal's structure and ground state.", "A partly filled 5f shell has several states in r²SCAN, and a calculation can end in one that is up to 0.1 eV per atom above the lowest, with another gap and another ranking of the magnetic orders.", "The ground state's moments on uranium are the spins alone, without the orbital moments that spin–orbit coupling brings. The real moments on uranium, and their order, may be quite different, or they may vanish.", "r²SCAN puts the filled 5f levels of uranium too high and the empty ones too low, so the real gap may be much wider than r²SCAN's.", "The ground state's two gaps alone don't show whether spin–orbit coupling has inverted the bands.", "r²SCAN can choose the wrong magnetic order, or give one to a crystal that really has none."], "values": {"band_gap_eV": 0.91, "gap_type": "direct", "least_direct_gap_eV": 0.91, "band_gap_with_spin_orbit_eV": null}, "structure": {"cell": {"a": 6.179, "b": 6.27, "c": 8.628, "beta": 108.62}, "sites": [["K", "2e", 0.2449, 0.25, 0.4441], ["Be", "2e", 0.7228, 0.25, 0.834], ["U", "2e", 0.2576, 0.25, 0.9436], ["S", "2e", 0.9183, 0.25, 0.677], ["S", "2e", 0.9357, 0.25, 0.0773], ["S", "4f", 0.4919, 0.5034, 0.797]], "relaxed_in": "r²SCAN", "starting_structure": "a calculated one from the Alexandria database"}, "ground_state": {"method": "r²SCAN", "program": "dft", "energy_above_hull_meV_per_atom": 61, "band_gap_eV": 0.11, "band_gap_with_spin_orbit_eV": 0.13, "magnetic_order": "antiferromagnetic"}, "run_times": {"this_property": ["HSE06 single point with band energies, 3 runs (28 atoms, 12 k-points, spin-polarised): from 15 min (bands at 7 k-points) to 25 min (bands at 9 k-points) on 32 vCPUs (Intel Xeon), summing to 61 min.", "PBEsol+U single point, 2 runs (28 atoms, 6 k-points, spin-polarised): 15 s to 3.3 min each on 4 vCPUs (Intel Xeon).", "PBEsol+U search for the lowest filling of the orbitals (28 atoms, 6 k-points, spin-polarised, light settings): 5.5 min on 4 vCPUs (Intel Xeon).", "Together these used 33 vCPU-hours."]}}